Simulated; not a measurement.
{"formula": "La5Ni6In11", "space_group": "Cmmm", "property": "surface energy and work function", "of": {"face": "(1 0 0)", "termination": "In, with 2 La at 0.76 Å beneath it as cut"}, "method": {"name": "r²SCAN on a slab", "program": "dft", "known_error": "In our r²SCAN tests, work functions were 0.2 eV too low on average and up to 0.7 (37 faces of 16 crystals), and five elements' mean surface energies within 21% of measurement; compounds' are untested."}, "notes": ["The slab has no spin, so any moment that Ni would take up at the face is left out.", "The surface stress is rough: in our test on one face of a metal, it went from 0.8 to 1.9 N/m with the mesh and the thickness.", "The slab is bare and stoichiometric. A learned potential (PET-OMat) chose its cut and starting positions, from which r²SCAN relaxed it. A reconstruction may have been missed, and no other thickness was tried."], "structure": {"cell": {"a": 14.73, "b": 14.703, "c": 4.462}, "sites": [["La", "2a", 0, 0, 0], ["La", "8q", 0.174, 0.362, 0.5], ["Ni", "4g", 0.4094, 0, 0], ["Ni", "8q", 0.1406, 0.0832, 0.5], ["In", "2c", 0.5, 0, 0.5], ["In", "4g", 0.2258, 0, 0], ["In", "4i", 0, 0.3376, 0], ["In", "4j", 0, 0.192, 0.5], ["In", "8p", 0.1538, 0.1901, 0]], "relaxed_in": "r²SCAN", "starting_structure": "a calculated one from the Materials Project", "slab": {"atoms": 44, "thickness_A": 14.7, "surface_cell": {"a": 4.46, "b": 14.7, "gamma": 90.0}}}, "values": {"surface_energy_J_per_m2": 1.13, "work_function_eV": 3.2, "tensile_surface_stress_averaged_over_directions_N_per_m": 2.0, "outer_atoms_move_out_from_slab_middle_A": {"In": -0.26}}, "ground_state": {"method": "r²SCAN", "program": "dft", "energy_above_hull_meV_per_atom": 0, "magnetic_order": "none"}, "notes_on_the_results": {"notes": ["The cut breaks 24.4 La–In (3.36 to 3.46 Å), 6.1 La–Ni (2.85 Å), 3.0 In–In (3.34 Å), 3.0 La–La (3.98 Å) and 3.0 Ni–In (2.71 Å) bonds per nm², for the two new faces together.", "Another cut of this face gives 1.09 J/m², as the mean of its two sides.", "Another cut of this face gives 1.05 J/m², as the mean of its two sides."]}, "run_times": {"this_property": ["The learned potential PET-OMat, first guess at the structure, which DFT may not use (22 atoms): 9 s on 4 vCPUs (Intel Xeon).", "The learned potential PET-OMat, screening and relaxations of candidate slabs, 3 runs (at most 112 atoms): from 61 s (1 face) to 3.4 min (13 faces) on 16 vCPUs (AMD EPYC), summing to 5.7 min.", "r²SCAN relaxation in a fixed cell, 6 runs (cell with vacuum): from 71 s (44 atoms, 27 k-points, 4 steps) to 7.0 min (88 atoms, 15 k-points, 6 steps) on 16 vCPUs (Intel Xeon), summing to 17 min.", "r²SCAN single point, 11 runs: from 95 s (44 atoms, 52 k-points, cell with vacuum) to 8.9 min (88 atoms, 28 k-points, cell with vacuum) on 16 vCPUs (Intel Xeon), summing to 30 min.", "Together these used 14 vCPU-hours.", "These runs were for 6 cuts of its faces together."]}}